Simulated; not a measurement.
{"formula": "LiBa4Pu3O12", "space_group": "C2/m", "property": "magnetic ground state among collinear orders", "method": {"name": "r²SCAN+U (U = 1 eV on Pu)", "program": "dft", "known_error": "Our tests don't give its error for the magnetic order of a compound of Np or Pu, and it can choose the wrong order, or give one to a crystal that really has none."}, "notes": ["The moments are spins alone, and a site's is that within a sphere whose radius is about 0.4 of its atom's shortest bond.", "A label such as Pu2 counts that element's sites, in the structure's order.", "The values with spin–orbit coupling rest on a further run, with no atom moved and the spins started along c. All the others leave it out. A small change in an actinide's spin doesn't show that the coupling matters little.", "The moments on plutonium are the spins alone, without the orbital moment, which opposes the spin and is usually as large or larger. The real moments on plutonium, and their order, may be quite different, or they may vanish."], "caution": "Some of these results are doubtful; see the notes after them.", "structure": {"cell": {"a": 8.625, "b": 12.278, "c": 7.475, "beta": 125.13}, "sites": [["Li", "2a", 0, 0, 0], ["Ba", "2c", 0, 0, 0.5], ["Ba", "2d", 0, 0.5, 0.5], ["Ba", "4e", 0.25, 0.25, 0], ["Pu", "2b", 0, 0.5, 0], ["Pu", "4f", 0.25, 0.25, 0.5], ["O", "4h", 0, 0.2195, 0.5], ["O", "4i", 0.2436, 0, 0.9477], ["O", "8j", 0.0868, 0.3732, 0.2462], ["O", "8j", 0.1603, 0.1357, 0.2678]], "relaxed_in": "r²SCAN+U (U = 1 eV on Pu)", "starting_structure": "a calculated one from the Alexandria database"}, "values": {"magnetic_order": "ferrimagnetic", "kind_of_order_is_decided_in_this_method": false, "net_moment_μB_per_formula_unit": 3.0, "magnetisation_T": 0.11, "site_moments_μB": {"Pu2": 2.72, "Pu1": -2.71, "O1": -0.04, "O4": -0.12, "O2": 0.11}, "with_spin_orbit": {"sizes_of_spin_moments_μB": {"Pu": 2.51}, "net_spin_moment_μB_per_formula_unit": 2.85}, "without_it_on_the_same_k_points": {"sizes_of_spin_moments_μB": {"Pu": 2.72}, "net_spin_moment_μB_per_formula_unit": 3.0}, "list_of_orders_from_another_structure_or_filling": [{"order": "spins opposed in all of the Pu–Pu pairs at 4.33 Å and none at 6.12 Å", "energy_meV_per_magnetic_atom": -11.2}, {"order": "the ground state's order (spins opposed in 2/3 of the Pu–Pu pairs at 4.33 Å and 2/3 at 6.12 Å)", "energy_meV_per_magnetic_atom": -9.0}, {"order": "spins opposed in 1/3 of the Pu–Pu pairs at 4.33 Å and 2/3 at 6.12 Å", "energy_meV_per_magnetic_atom": -5.7}, {"order": "spins opposed in 1/3 of the Pu–Pu pairs at 4.33 Å and half at 6.12 Å", "energy_meV_per_magnetic_atom": -4.4}, {"order": "parallel spins", "energy_meV_per_magnetic_atom": 0}]}, "ground_state": {"method": "r²SCAN+U", "program": "dft", "energy_above_hull_meV_per_atom": 0}, "notes_on_the_results": {"notes": ["By their coarse meshes of k-points, the list's energies can be several meV off.", "The runs in the list of orders had another structure, spin state or filling of the orbitals than the ground state, so their energies don't measure the coupling of its spins.", "The crystal's relaxation began in space group Im-3m with 20 atoms in the primitive cell, and didn't keep that symmetry.", "The magnetic order is undecided, since most of the net moment is that of Pu spins, alone or in chains or layers, on which the other spins' couplings largely cancel, and no order was obtained that differs only in that these alternate. The values are for the one that ends lowest. Spins are parallel out to 4.31 Å, and opposed in all of the Pu1–Pu2 pairs at 4.33 Å and in all at 6.11 Å. The pairs that O bridges at over 140° are Pu–O–Pu at 4.31 Å (160°), all parallel; and Pu–O–Pu at 4.33 Å (163°), all opposed.", "This is the lowest state found from six collinear starts. The list's distances and energies, per Pu, are from rougher runs with fewer k-points, on the structure to which parallel spins first relaxed. With the two compared states relaxed and with the full k-points, this state lies 5.9 meV per Pu below parallel spins. The order that is lowest in the list ends 70 meV per Pu above this one. It seems to lack the change of structure that this one has. So that difference may be no coupling of the spins, and the pattern of the opposed spins is in doubt. The list leaves out the state without moments, which lies at +1699.", "Parallel spins gain 76 meV per Pu by a distortion that changes the crystal's symmetry, to which an opposed order led, and the comparison allows for that. Much of that gain may come from another filling of the f orbitals, and not from the atoms' moves.", "The electrons with a U may settle in several states, and this is the lowest that a search found in this cell. The orbitals with a U have less symmetry than the starting structure, and the atoms were free to follow. An order of f orbitals can distort a crystal far more here than it really does. A run that starts from free atoms' orbitals, with high parallel spins, ends instead in a metal. That lies 61 meV per atom above the lowest state that a search of the orbitals finds, with both on a starting guess that a learned potential had relaxed and DFT hadn't."]}}